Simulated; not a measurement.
{"formula": "BaCaAg2Zn2", "space_group": "P-3m1", "property": "plasma frequency and Fermi velocity", "method": {"name": "r²SCAN", "program": "The DFT code and BoltzTraP2 26.3.1", "known_error": "In our tests on 28 metals, its plasma frequencies missed the measured ones by 13% in the median and were mostly too high, most of all in the magnets Fe and FeSn, at 1.7 and 2.6 times the measured."}, "notes": ["BoltzTraP2 interpolated the bands from 161 irreducible k-points. The sums over the Fermi surface are at 300 K, without spin–orbit coupling. The plasma frequency is Drude's, unscreened. All electrons are taken to have one mean free path λ, which isn't calculated. Correlations that make electrons heavier are left out."], "structure": {"cell": {"a": 4.666, "c": 8.108}, "sites": [["Ba", "1a", 0, 0, 0], ["Ca", "1b", 0, 0, 0.5], ["Ag", "2d", "1/3", "2/3", 0.2999], ["Zn", "2d", "1/3", "2/3", 0.6994]], "relaxed_in": "r²SCAN", "starting_structure": "a calculated one from the Alexandria database"}, "values": {"plasma_frequency_eV": 4.44, "rms_fermi_velocity_1e5_m_per_s": 5.6, "resistivity_times_mean_free_path_1e-16_ohm_m2": 16.4, "lowest_plasma_frequency_eV": 2.3, "highest_plasma_frequency_eV": 5.19, "resistivity_times_mean_free_path_along_best_axis_1e-16_ohm_m2": 12.6, "resistivity_times_mean_free_path_along_worst_axis_1e-16_ohm_m2": 40.0}, "ground_state": {"method": "r²SCAN", "program": "dft", "energy_above_hull_meV_per_atom": 32, "magnetic_order": "none"}, "notes_on_the_results": {"notes": ["The plasma frequency is 5.19 eV in the ab plane and 2.30 along c, with a root mean square of 4.44. On their own k-mesh, these sums have 0.61 states per eV and atom at the Fermi level.", "The resistivity times λ is 12.6 × 10⁻¹⁶ Ω m² in the ab plane and 40.0 along c, with a harmonic mean of 16.4."]}, "run_times": {"this_property": ["r²SCAN single point with band energies, 2 runs (6 atoms, 375 k-points): 15 s (bands at 69 k-points) and 26 s (bands at 161 k-points) on 4 vCPUs (AMD EPYC).", "r²SCAN single point with band energies (6 atoms, 375 k-points, bands at 320 k-points): 7 s on 16 vCPUs (AMD EPYC).", "BoltzTraP2, band interpolation and Boltzmann transport, 2 runs (6 atoms, 6 bands): 6 s (69 irreducible k-points) and 6 s (161 irreducible k-points) on 4 vCPUs (AMD EPYC).", "Together these used 5.4 vCPU-minutes."]}}